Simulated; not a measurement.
{"formula": "AgBiSCl2", "space_group": "Cmcm", "property": "point defect", "of": {"defect": "interstitial Cl"}, "method": {"name": "r²SCAN supercell at one k-point, searched from several starting structures in PBEsol, corrected for its size, and set against HSE06's band edges", "program": "VASP 6.6.1, with our DFT code for the band edges and the permittivity, and pydefect 0.10.1 for the correction"}, "notes": ["Charges from +1 to −1 were calculated, in a supercell of 50 atoms whose images lie 11.3 Å apart. There, at one mean-value k-point, away from Γ, VASP relaxed ten defect structures with PBEsol, and then, with r²SCAN, the best at each charge that the defect held. A relaxation stops, often at its first step in the second functional, once it is predicted to gain under 4 meV more in the first or 8 meV in the second, and that gain is counted. One that runs out of steps may have up to 50 meV left. The size correction (after Kumagai and Oba) uses a static permittivity taken as 14 to 166 by axis. In our DFT code's perturbation theory with r²SCAN a polar vibration is too near zero in frequency to fix the permittivity, and that vibration is taken as real and very soft.", "Cl₂ is taken as no richer than at 1000 K and 1 bar, and all else is at 0 K.", "The remaining notes are on the crystal's structure and ground state.", "r²SCAN puts Cu's and Ag's filled d levels too high, so such a compound's gap is typically 1 to 2 eV too narrow, and can close.", "With spin–orbit coupling a gap in r²SCAN is usually too narrow, so it needn't be nearer the real one than the gap without."], "caution": "Some of these results are doubtful; see the notes after them.", "structure": {"cell": {"a": 4.022, "b": 13.846, "c": 8.741}, "sites": [["Ag", "4a", 0, 0, 0], ["Bi", "4c", 0, 0.2911, 0.25], ["S", "4c", 0, 0.9186, 0.25], ["Cl", "8f", 0, 0.3427, 0.5614]], "relaxed_in": "r²SCAN", "starting_structure": "a measured one from the Crystallography Open Database"}, "values": {"host_band_gap_eV": 1.96, "stable_charges": [1, -1], "transition_levels": [{"charges": "+1/-1", "above_valence_band_eV": 0.79, "below_conduction_band_eV": 1.17}], "formation_energy_with_fermi_level_at_valence_band_top_eV": {"+1": 1.25, "-1": 2.83}, "formation_energy_with_fermi_level_in_mid_gap_eV": 1.85, "growth_for_these_energies": {"favours_the_defect": "most", "chemical_potentials_from_elements_at_0_K_eV": {"Cl": -1.2}, "in_equilibrium_with": ["Cl₂ gas at 1000 K and 1 bar"]}, "opposite_growth": {"chemical_potentials_from_elements_at_0_K_eV": {"Cl": -1.46}, "in_equilibrium_with": ["elemental Ag", "solid BiSCl from the Materials Project"], "adds_to_formation_energy_eV": 0.26}}, "ground_state": {"method": "r²SCAN", "program": "our DFT code", "energy_above_hull_meV_per_atom": 0, "magnetic_order": "none"}, "notes_on_the_results": {"notes": ["Aligned by the mean electrostatic potential, HSE06's valence-band top lies 0.55 eV below r²SCAN's, and its conduction-band bottom 0.13 eV above r²SCAN's, whose gap is 1.28 eV with the supercell's settings. These values leave out spin–orbit coupling, which narrows the ground state's gap by 0.39 eV. Unless it is said below, a deep level stays put while those edges move, so its depth changes by that edge's shift.", "The level (+1/−1) takes more than one electron at once (negative U), and there the charge 0 lies 0.31 eV higher with its hole self-trapped (and its self-interaction taken out).", "At a charge of −1, it has 2 Ag at 2.64 Å, 1 Bi at 2.70 Å, 1 S at 2.97 Å and 4 Cl at 3.08 to 3.11 Å. At a charge of +1, it has 1 S at 2.01 Å, and one Ag atom has moved 2.1 Å away from it.", "From its element at 0 K, whatever else that would form, it costs 1.20 eV less.", "The following capture's numbers are only for information, and aren't settled, since one of its two states is never stable. At a charge of 0 the defect can capture an electron from the conduction-band bottom, which frees 1.48 eV. The atoms then move, by 7.1 amu^½ Å in mass-weighted distance, and give 0.51 eV to phonons, so the emission peaks at 0.96 eV. Of that relaxation, 0.21 eV is the correction for the cell's size, mostly for the ions' polarisation beyond it. The motion and its forces are only those within the cell. By the forces that set off that motion, the phonons' mean energy is 21 meV, and so the Huang–Rhys factor is 24. That makes the band 0.25 eV wide at half its height in the cold, and 0.39 eV at 300 K. The two states' parabolas cross 0.45 eV up, which is the classical barrier to capture without light. Any error in HSE06's gap passes into these energies. This capture is at the level (0/−1), 0.48 eV above the valence-band top and 1.48 eV below the conduction-band bottom. That isn't among the levels above, since the state at a charge of 0 misses being stable by 0.31 eV where it comes nearest. In that state the hole traps itself. 40% of its orbital is on one Ag, with 17% in all on two S and 16% in all on two Cl nearby. The Ag's 2 bonds to S, of 2.46 Å, lengthen by 0.02 Å, and its 3 bonds to Cl, of 2.86 to 3.01 Å, shorten by between 0.02 and 0.33 Å.", "With the Fermi level at the valence-band top, the formation energy is 2.35 eV at a charge of 0. By these runs that charge is never stable.", "Only its likeliest places were calculated, so a lower one may have been missed. At a charge of +1 it has pushed one Ag so far that it may have taken that atom's site, and left that atom as the interstitial. The two may then cost less apart. Only the nearest neighbours are listed, so longer bonds may be left out."], "on_the_method": {"known_error": "This sort of defect wasn't checked systematically, but donors' levels deeper than 0.1 eV were 0.4 eV from measured ones on average, and anion vacancies' 0.6 eV; formation energies were 0.5 eV off for Schottky and Frenkel pairs, nearly all in halides, and a like calculation of neutral oxygen vacancies was 0.8 eV off."}}, "run_times": {"this_property": ["Our DFT code, r²SCAN single point, 2 runs (10 atoms): 8 s (40 k-points) and 18 s (162 k-points) on 4 vCPUs (AMD EPYC).", "Our DFT code, HSE06 single point with band energies (10 atoms, 81 k-points, bands at 2 k-points): 68 s on 16 vCPUs (AMD EPYC).", "Our DFT code, r²SCAN single point with band energies (10 atoms, 96 k-points, bands at 4 k-points): 12 s on 4 vCPUs (Intel Xeon).", "Our DFT code, r²SCAN DFPT Γ-point phonons, permittivity and Born charges with their ground state (10 atoms, 120 k-points, further k-points of its own for the field's response): 61 s on 16 vCPUs (AMD EPYC).", "Our DFT code, r²SCAN DFPT Γ-point phonons with their ground state (10 atoms, 400 k-points): 73 s on 16 vCPUs (AMD EPYC).", "pydefect, finite-size charge corrections, 17 runs: 2 to 3 s each on 4 vCPUs, summing to 42 s.", "Its runs, timed or not, include those on the perfect crystal, and any on an element, but not those behind its hull of competing phases."]}}